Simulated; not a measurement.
{"formula": "SnCl4·2H2O", "space_group": "Pbcn", "property": "refractive index and optical absorption", "method": {"name": "r²SCAN+rVV10 by independent particles, moved to HSE06's gap, without excitons, local fields, phonons or spin–orbit coupling", "program": "dft", "known_error": "In our tests on three crystals of molecules or rare-gas atoms the refractive index was 6 to 9% too high, partly because their relaxed cells are denser than the measured ones."}, "notes": ["The onsets rest on HSE06's gap, which is too narrow in such crystals, and leave out excitons, which lower a real edge and so take back much of that error, or reverse it. In our two tests, that gap lay 0.3 and 0.4 eV above the measured edge of absorption.", "The remaining notes are on the crystal's structure and ground state.", "In a crystal of molecules, the gap in r²SCAN+rVV10 was typically 35 to 45% narrower than by G₀W₀ in our tests."], "values": {"refractive_index_at_long_wavelengths": 1.71, "electronic_permittivity": 2.94, "refractive_index_at_589_nm": 1.74, "refractive_index_at_589_nm_by_polarisation": {"along a": 1.79, "along b": 1.68, "along c": 1.75}, "birefringence_at_long_wavelengths": 0.103, "birefringence_at_589_nm": 0.109, "abbe_number": 38, "onset_of_direct_absorption_at_1_per_μm_eV": 4.63, "onset_above_band_gap_eV": 0.35, "onset_of_direct_absorption_at_10_per_μm_eV": 5.26, "direct_absorption_at_589_nm_per_μm": 0, "efficiency_of_an_ideal_solar_cell_0.5_μm_thick_by_direct_absorption_percent": 0.0}, "structure": {"cell": {"a": 9.171, "b": 7.114, "c": 11.02}, "sites": [["Sn", "4c", 0, 0.06, 0.25], ["O", "8d", 0.0743, 0.1697, 0.6364], ["H", "8d", 0.0218, 0.2007, 0.5615], ["H", "8d", 0.1793, 0.1847, 0.6228], ["Cl", "8d", 0.0857, 0.2916, 0.1026], ["Cl", "8d", 0.2253, 0.0276, 0.3496]], "relaxed_in": "r²SCAN+rVV10", "starting_structure": "a calculated one from the Materials Project"}, "ground_state": {"method": "r²SCAN+rVV10", "program": "dft", "energy_above_hull_meV_per_atom": 0, "magnetic_order": "none"}, "notes_on_the_results": {"notes": ["Every transition is moved up by 0.90 eV, which makes the least direct gap 4.28 eV, as in HSE06. That is also its band gap.", "The transition across r²SCAN+rVV10's least direct gap, at Γ, is weak: its Kane energy 2|p|²/m is 0.37 eV, as a mean over polarisations (0.00 along a, 1.1 along b and 0.00 along c). The first transition at that point whose mean Kane energy is 1 eV or more lies 0.49 eV higher.", "Direct absorption that is under 1 per μm, but can still matter in a thick piece, begins at the least direct gap of 4.28 eV.", "Some polarisation reaches 1 per μm at 4.33 eV, and at 4.88 eV all of them do, a spread of 0.56 eV. By axis, it is first reached at 4.88 eV along a, 4.33 eV along b and 4.76 eV along c.", "Up to 11 eV, the mean ε₂, smoothed, has peaks of 1.4 at 6.3 eV, 2.4 at 8.0 eV and 5.7 at 10.1 eV."]}, "run_times": {"this_property": ["HSE06 single point (44 atoms, 12 k-points): 2.0 min on 32 vCPUs (AMD EPYC).", "r²SCAN+rVV10 single point with independent-particle optics, 2 runs (44 atoms, 24 k-points): 25 s (1 k-point for the optics, 73 empty bands) and 6.0 min (146 empty bands) on 16 vCPUs (AMD EPYC).", "Together these used 2.8 vCPU-hours."]}}